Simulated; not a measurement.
{"step": "SiH3Cl* → SiH3* + Cl*", "face": "PtSi(011)", "about": "Part of a network of reactions for the thermal atomic layer deposition of PtSi on itself. The slab was cut from the crystal at rev-vdW-DF2's lattice (a = 5.657, b = 3.626, c = 5.967 Å), and is 8.2 Å thick, with its lowest 50% of atoms held and Si outermost. In rev-vdW-DF2 it had the lowest surface energy of 37 endings of 9 low-index faces that aren't polar, each in its smallest cell, at chemical potentials midway between those of the film's equilibria with its two neighbouring solids. In rev-vdW-DF2's tests of this slab with Cl, CO and an adatom, a finer k-mesh than the energies' moved an energy of adsorption by up to 0.02 eV (1.4%), and more held layers by 0.11 eV (9.7%), where the percentages are of those energies' mean size.", "method": "Plane-wave PAW DFT in our DFT code. rev-vdW-DF2 made the structures and vibrations, from starts that learned potentials proposed, and r²SCAN+rVV10, optB88-vdW and RPBE are single points on those structures. optB88-vdW is close kin to rev-vdW-DF2, so their agreement shows little, and RPBE has no dispersion, so it binds large fragments too weakly. A star marks what is adsorbed. Each fragment is alone in its cell on a clean face, where a film that grows is crowded and rough. Energies are electronic, with no zero-point energy unless they say so. The slab is Pt48Si48, with its lowest 48 atoms held, in a cell of 1.58 nm² by 25 Å, with a dipole correction. Its k-mesh is 2×2 shifted for structures and 2×2 shifted for energies, which are extrapolated from a Gaussian smearing of 0.2 eV. Each energy had a search for lower electronic states. rev-vdW-DF2's also tested for a magnet, and the other methods have spin only where it found one. Wavenumbers are with the slab held still, so by the reduced mass the stretch of a bond to one of its atoms is too low, by up to about half where that atom is much the lighter. Reactants and products are each at their lowest found, and apart, from runs that aren't among those timed here. For a metal complex that any cycle doses, a whole silane, H2, O2, O3 and N2O, that is only among the forms in which it lands from the gas. Free molecules and solids were relaxed in rev-vdW-DF2 too, in cells and meshes of their own, and each method has one cutoff for them and the slab. Atoms count as bonded within 1.22 times the sum of their covalent radii plus 0.1 Å, and hollows of different stacking aren't told apart.", "search": "The learned potential PET-MAD began 18 scans and 40 guesses with the bonds half made, and refined the lowest, which it also tried at 24 other places. Another learned potential climbed from 32 copies of the lowest tops. DFT tried 4 of the lowest paths, and a lower one may exist. Moves between sites and conformers are taken to be faster than the step. One calculator jumped between all these structures, which is the likely cause of any warning on its trajectory's energy.", "known_errors": ["Against 15 barriers of small molecules on Ru, Rh, Ir and NiAl, derived from measurements (three are those of functionals that match molecular beams, one of them RPBE), the mean absolute error was 0.41 eV (46% of the mean size) in rev-vdW-DF2, 0.50 (55%) in r²SCAN+rVV10, 0.35 (39%) in optB88-vdW and 0.16 (18%) in RPBE. On average rev-vdW-DF2 put the 7 from the gas 0.56 eV (77%) too low, the 5 splittings on the surface 0.29 eV (31%) too low and the 3 recombinations 0.28 eV (22%) too high. In rev-vdW-DF2, 29 differences between them of over 0.2 eV (0.87 on average) were 58% off, and 86% had the right sign. So rev-vdW-DF2 missed our pass mark (0.2 eV and 25%, with differences under 50% off and 85% right in sign). RPBE met it. Trends between faces are barely tested. No measured case had a halogen, a precursor or a large ligand, or was on Mo or a silicide.", "A random 162 steps were searched again on PET-MAD alone, about three times as hard and from another seed. In rev-vdW-DF2 its top was over 0.1 eV lower (about 14% of a typical barrier) in 24, and that much higher in 11. Only 10 of the lower ones were converged saddles that lead to the products, and those were at most 0.5 eV lower.", "As a test of the program alone, VASP made r²SCAN+rVV10 single points on the same structures for 1099 steps of smaller fragments without spin. Its barriers differed from our DFT code's by a mean 0.004 eV (0.6% of their mean size), and by at most 0.03."], "outcome": "The top is a saddle that was converged on DFT's forces, with a negative curvature along its mode. DFT relaxations from its two sides gave the structures before and after it. Those could stop at 0.05 eV/Å, so either may be a shelf and no true minimum.", "top_above_the_reactants_eV": {"rev-vdW-DF2": 0.43, "r²SCAN+rVV10": 0.42, "optB88-vdW": 0.51, "RPBE": 0.7, "range": "0.28 eV, 54% of their mean size (0.09 eV without RPBE)"}, "top_above_the_free_molecule_eV": {"rev-vdW-DF2": 0.12, "r²SCAN+rVV10": 0.07, "optB88-vdW": 0.11, "RPBE": 0.88, "range": "0.81 eV, 275% of their mean size (0.05 eV without RPBE)", "signs": "agree"}, "reaction_energy_eV": {"rev-vdW-DF2": -1.37, "r²SCAN+rVV10": -1.64, "optB88-vdW": -1.31, "RPBE": -1.38, "range": "0.33 eV, 23% of their mean size (0.33 eV without RPBE)", "signs": "agree"}, "rates": {"about": "By transition-state theory, at kT/h over the highest in free energy of the top and the two sides, with no tunnelling, diffusion or count of equivalent paths. Where two fragments meet, a constant is per site, and is to be multiplied by both coverages. The adsorbate's atoms vibrate harmonically on a rigid slab, with imaginary modes and those under 50 cm⁻¹ raised to that, which understates the entropy of what is loosely bound.", "°C": [200, 300, 400], "forward": {"rev-vdW-DF2_zero_point_change_to_the_top_eV": -0.05, "rev-vdW-DF2_prefactor_over_the_top_at_300_°C_per_s": "3.1e+11", "log10_rate_constant_per_s": {"rev-vdW-DF2": [7.3, 8.1, 8.6], "r²SCAN+rVV10": [7.4, 8.2, 8.7], "optB88-vdW": [6.5, 7.4, 8.0], "RPBE": [4.5, 5.7, 6.6], "range": [2.9, 2.5, 2.1], "range_without_RPBE": [0.9, 0.8, 0.7]}}, "backward": {"rev-vdW-DF2_zero_point_change_to_the_top_eV": -0.02, "rev-vdW-DF2_prefactor_over_the_top_at_300_°C_per_s": "1.7e+12", "log10_rate_constant_per_s": {"rev-vdW-DF2": [-6.7, -3.4, -1.1], "r²SCAN+rVV10": [-9.5, -5.7, -3.0], "optB88-vdW": [-6.9, -3.5, -1.2], "RPBE": [-9.7, -5.9, -3.2], "range": [3.0, 2.5, 2.1], "range_without_RPBE": [2.8, 2.3, 1.9]}}, "from_the_gas": {"about": "Of an ideal gas that is trapped at every collision, and then either leaves or takes this step, on 15 sites a nm².", "collisions_per_site_and_s_at_10_Pa": [9900.0, 9000.0, 8300.0], "log10_chance_per_collision": {"rev-vdW-DF2": [-4.8, -4.4, -4.1], "r²SCAN+rVV10": [-4.3, -4.0, -3.8], "optB88-vdW": [-4.7, -4.3, -4.1], "RPBE": [-12.9, -11.2, -9.9], "range": [8.6, 7.2, 6.1], "range_without_RPBE": [0.5, 0.4, 0.3]}}}, "in_rev-vdW-DF2": {"apart": {"SiH3Cl*": "no bond to the slab", "Cl*": "Cl to 1 Si", "SiH3*": "Si to 1 Si"}, "along_the_path": {"before": {"eV_against_the_top_on_the_structures_mesh": -0.42, "parting_Si1–Cl5_Å": 2.08, "bonded": "no bond to the slab"}, "top": {"eV_against_the_top_on_the_structures_mesh": 0.0, "parting_Si1–Cl5_Å": 2.4, "bonded": "Cl to 1 Si"}, "after": {"eV_against_the_top_on_the_structures_mesh": -1.81, "parting_Si1–Cl5_Å": 5.12, "bonded": "Si to 1 Si; Cl to 1 Si"}}, "at_the_top": {"bonds_to_the_slab_Å": {"Cl5–Si(s)": [2.38]}, "own_bonds_Å": {"Si1–H2": 1.49, "Si1–H3": 1.48, "Si1–H4": 1.49, "Si1–Cl5": 2.4}, "bader_charge_e": -0.14, "bader_charges_e": {"Si1": 2.38, "H2": -0.63, "H3": -0.62, "H4": -0.61, "Cl5": -0.67}, "work_function_eV": {"clean": 5.07, "with_it": 4.82}, "largest_move_of_a_slab_atom_Å": 0.16, "wavenumbers_cm-1": "199i 59 74 132 145 186 257 540 638 676 745 883 2028 2153 2179", "structure_Å": "Si1 0.00 0.00 1.99; H2 -0.39 -0.37 3.38; H3 1.44 0.32 1.81; H4 -1.04 -0.25 0.96; Cl5 -0.64 2.32 2.06; Si(s) -1.28 3.05 -0.11"}}, "notes": ["SiH3Cl* is taken as it lands from the gas, with no full bond from its Si to the slab. A form with one may be much lower, and may be the one in which it lands on another face.", "In RPBE the reactant lies above the free molecule at this structure, so that method's rates here mean little."], "run_times": ["a search for a fragment's poses with the learned potential PET-MAD (101 atoms): 316 s on 16 vCPUs (Intel Xeon).", "a search for a step's saddles with the learned potential PET-MAD (101 atoms): 1,484 s on 16 vCPUs (AMD EPYC).", "rev-vdW-DF2 search for a saddle and its ends in our DFT code, with the learned potential PET-MAD choosing the steps, 2 runs (101 atoms): 590 to 1,989 s each on 16 vCPUs (AMD EPYC).", "rev-vdW-DF2 relaxation of a slab in our DFT code (96 atoms): 43 s on 16 vCPUs (AMD EPYC).", "rev-vdW-DF2 single point on a slab in our DFT code, with a search for lower electronic states, 3 runs (96 to 101 atoms): 25 to 305 s each on 16 vCPUs (AMD EPYC).", "r²SCAN+rVV10 single point on a slab in our DFT code, with a search for lower electronic states, 2 runs (96 to 101 atoms): 137 to 143 s each on 16 vCPUs (AMD EPYC).", "optB88-vdW single point on a slab in our DFT code, with a search for lower electronic states, 2 runs (96 to 101 atoms): 42 to 50 s each on 16 vCPUs (AMD EPYC).", "RPBE single point on a slab in our DFT code, with a search for lower electronic states, 2 runs (96 to 101 atoms): 25 to 33 s each on 16 vCPUs (AMD EPYC).", "searches for saddles and their ends with a learned potential, and not DFT (101 atoms): 22 s on one shared H100.", "rev-vdW-DF2 force constants of an adsorbate by finite differences in our DFT code (101 atoms): 597 s on 16 vCPUs (AMD EPYC)."]}